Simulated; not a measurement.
{"formula": "Mg3RhAu2Ga3", "space_group": "P-62m", "property": "relaxed structure and formation energy", "method": {"name": "r²SCAN", "program": "our DFT code", "known_error": "On alloys and other crystals with few anions or none in our tests, it missed measured formation enthalpies by 0.05 eV per atom and volumes by 1.5% on average. Its competing phases and elements may have used any of our builds. Put on one zero, their energies agreed within 0.13 meV per atom in nine of ten, but about one magnetic run in fifty ended in another state."}, "notes": ["A learned potential took the relaxation's first steps, and DFT finished it. No distortion of lower symmetry was looked for, except any that an order of spins or orbitals brings, so the crystal may be unstable against one.", "The values with spin–orbit coupling rest on a further run, with no atom moved. All the others leave it out. In our tests on six compounds, our DFT code and VASP differed by 0.01 eV per atom on average in the coupling's effect on the formation energy.", "The hull is built from a list of measured and predicted phases of these elements, in the same method. Most of those were relaxed by a learned potential and then loosely by DFT, which in a few left the potential's cell as it was.", "In our tests the cohesive energies of 22 transition metals missed by 0.4 eV per atom on average, and a compound carries its elements' errors in proportion.", "The states at the Fermi level are averaged over about 0.1 eV.", "The formation energy is relative to hcp Mg, fcc Rh, fcc Au and α-Ga.", "Our list of phases has no other structure of this formula, so none was compared."], "structure": {"cell": {"a": 7.336, "c": 3.259}, "sites": [["Mg", "3f", 0.3821, 0, 0], ["Rh", "1a", 0, 0, 0], ["Au", "2d", "1/3", "2/3", 0.5], ["Ga", "3g", 0.7307, 0, 0.5]], "relaxed_in": "r²SCAN", "before_relaxation": {"source": "a calculated one, made by putting other elements into a structure from the Materials Project or the Crystallography Open Database and relaxing it with the learned potential PET-OMat", "space_group": "P-62m", "cell": {"a": 7.432, "c": 3.277}, "sites": [["Mg", "3f", 0.3809, 0, 0], ["Rh", "1a", 0, 0, 0], ["Au", "2d", "1/3", "2/3", 0.5], ["Ga", "3g", 0.7294, 0, 0.5]]}}, "values": {"formation_energy_eV_per_atom": -0.531, "energy_above_hull_meV_per_atom": 8, "cohesive_energy_eV_per_atom": 3.41, "band_gap_eV": 0.0, "states_at_fermi_level_per_eV_per_atom": 0.33, "unenhanced_sommerfeld_coefficient_mJ_per_K2_per_mol_of_atoms": 0.77, "density_g_per_cm3": 8.52, "volume_Å3_per_atom": 16.88, "magnetic_order": "none", "formation_energy_with_spin_orbit_eV_per_atom": -0.541, "band_gap_with_spin_orbit_eV": 0.0, "states_at_fermi_level_with_spin_orbit_per_eV_per_atom": 0.35, "dimensions_of_bonding": 3, "is_polar": false, "nearest_neighbours_Å": {"Rh–Ga": 2.56, "Au–Ga": 2.71, "Mg–Rh": 2.8}, "neighbours": {"Mg": "1 Rh at 2.80 Å, 4 Au at 2.81 Å, 6 Ga (4 at 2.98 and 2 at 3.03 Å) and 2 Mg at 3.26 Å", "Rh": "6 Ga at 2.56 Å and 3 Mg at 2.80 Å", "Au": "3 Ga at 2.71 Å, 6 Mg at 2.81 Å and 2 Au at 3.26 Å", "Ga": "2 Rh at 2.56 Å, 2 Au at 2.71 Å, 6 Mg (4 at 2.98 and 2 at 3.03 Å) and 2 Ga at 3.26 Å"}, "shortest_distances_of_other_pairs_Å": {"Rh–Rh": 3.26}, "lowest_mixture_of_other_formulas": [{"formula": "MgRhGa2", "space_group": "P2_1/c", "share_of_atoms": 0.444, "formation_energy_eV_per_atom": -0.572, "structure_is_by_analogy": true}, {"formula": "MgAuGa", "space_group": "P-62m", "share_of_atoms": 0.333, "formation_energy_eV_per_atom": -0.447, "structure_is_from": "the Materials Project"}, {"formula": "MgAu", "space_group": "Pm-3m", "share_of_atoms": 0.222, "formation_energy_eV_per_atom": -0.61, "structure_is_from": "the Materials Project"}], "energy_above_that_mixture_meV_per_atom": 8}, "notes_on_the_results": {"notes": ["No lower state came from starting with parallel or opposed spins."]}, "run_times": {"relaxation_and_ground_state": ["The learned potential PET-MAD, first guess at the structure, which DFT may not use (9 atoms): 11 s on 4 vCPUs (AMD EPYC).", "Our DFT code, r²SCAN single point, 10 runs: from 9 s (9 atoms, 275 k-points, light settings) to 38 s (18 atoms, 150 k-points, spin-polarised, light settings) on 4 vCPUs (AMD EPYC), summing to 2.7 min.", "Our DFT code, r²SCAN single point, 2 runs (18 atoms, spin-polarised, light settings): 23 s (216 k-points) and 27 s (198 k-points) on 16 vCPUs (AMD EPYC).", "Our DFT code, r²SCAN relaxation (9 atoms, 300 k-points, 6 steps): 24 s on 4 vCPUs (AMD EPYC).", "Our DFT code, r²SCAN relaxation (9 atoms, 735 k-points, 6 steps): 15 s on 16 vCPUs (AMD EPYC).", "Our DFT code, r²SCAN single point with band energies (9 atoms, 324 k-points, bands at 144 k-points): 34 s on 4 vCPUs (AMD EPYC).", "Our DFT code, r²SCAN single point with density of states (9 atoms, 144 k-points, 1,152-point k-mesh for the density of states): 19 s on 4 vCPUs (AMD EPYC).", "Our DFT code, r²SCAN+SOC single point with density of states (9 atoms, 144 k-points, 1,152-point k-mesh for the density of states): 22 s on 16 vCPUs (AMD EPYC).", "Together these used 40 vCPU-minutes."]}}